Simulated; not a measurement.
{"formula": "SrMnAuP", "space_group": "P4/nmm", "property": "plasma frequency and Fermi velocity", "method": {"name": "r²SCAN", "program": "The DFT code and BoltzTraP2 26.3.1", "known_error": "In our tests on 28 metals, its plasma frequencies missed the measured ones by 13% in the median and were mostly too high, most of all in the magnets Fe and FeSn, at 1.7 and 2.6 times the measured."}, "notes": ["BoltzTraP2 interpolated the bands from 429 irreducible k-points. The sums over the Fermi surface are at 300 K, without spin–orbit coupling. The plasma frequency is Drude's, unscreened. All electrons are taken to have one mean free path λ, which isn't calculated. Correlations that make electrons heavier are left out.", "These are the figures of the magnetic order that is given, and can change much with that order.", "The remaining notes are on the crystal's structure and ground state.", "r²SCAN can give a metal moments that are too large, or that the real one lacks, and can choose the wrong order."], "values": {"plasma_frequency_eV": 2.26, "rms_fermi_velocity_1e5_m_per_s": 3.27, "resistivity_times_mean_free_path_1e-16_ohm_m2": 41.7, "lowest_plasma_frequency_eV": 0.89, "highest_plasma_frequency_eV": 2.7, "resistivity_times_mean_free_path_along_best_axis_1e-16_ohm_m2": 31.3, "resistivity_times_mean_free_path_along_worst_axis_1e-16_ohm_m2": 123}, "structure": {"origin_choice": 2, "cell": {"a": 3.957, "c": 11.072}, "sites": [["Sr", "2c", 0.25, 0.25, 0.2699], ["Mn", "2a", 0.75, 0.25, 0], ["Au", "2b", 0.75, 0.25, 0.5], ["P", "2c", 0.25, 0.25, 0.8721]], "relaxed_in": "r²SCAN", "starting_structure": "a calculated one from the Alexandria database"}, "ground_state": {"method": "r²SCAN", "program": "dft", "energy_above_hull_meV_per_atom": 61, "magnetic_order": "antiferromagnetic"}, "notes_on_the_results": {"notes": ["The plasma frequency is 2.70 eV in the ab plane and 0.89 along c, with a root mean square of 2.26. On their own k-mesh, these sums have 0.40 states per eV and atom at the Fermi level.", "The resistivity times λ is 31.3 × 10⁻¹⁶ Ω m² in the ab plane and 123 along c, with a harmonic mean of 41.7."]}, "run_times": {"this_property": ["r²SCAN single point with band energies, 8 runs (16 atoms, 324 k-points, spin-polarised): from 27 s (bands at 44 k-points) to 73 s (bands at 320 k-points) on 16 vCPUs (AMD EPYC), summing to 6.4 min.", "BoltzTraP2, band interpolation and Boltzmann transport, 4 runs (16 atoms, 16 bands): from 10 s (180 irreducible k-points) to 13 s (429 irreducible k-points) on 4 vCPUs (AMD EPYC), summing to 46 s.", "Together these used 1.8 vCPU-hours."]}}